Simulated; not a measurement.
{"formula": "CsRb2AsCl6", "space_group": "P2_1/c", "property": "orbital make-up of the electronic states", "method": {"name": "r²SCAN+rVV10, with Löwdin's projections of the states", "program": "our DFT code", "known_error": "In our tests on 61 crystals, our DFT code and VASP agreed within 0.05 eV on a centre and 1 point on a share nine times in ten, but another choice of orbitals often changes a share by 10 to 60% of itself, and typically moves a centre by 0.1 eV, or by 0.3 for an early metal's d and 0.7 for a metal's p."}, "notes": ["Our DFT code projects the states on free atoms' orbitals, made orthogonal by Löwdin's method, and our own script averages over energy, so counts and shares are approximate.", "A shell's centre is the mean energy of the middle 80% of its filled states, over all its element's atoms, and its marks are the means around their 10% and 90% points. Its count includes its share of the bonds, so a formally empty shell has one too.", "Energies are from the valence-band top, and states are counted down to −17 eV. A shell may have gaps between its marks, so its centre is a mean and needn't be a level. Weight in a distant band can pull a mark far out, and the centre too.", "The shares of the highest filled and the lowest empty state are means over any states that are degenerate with them. Those within 0.3 eV can differ, since a flatter band nearby can outweigh that state.", "The rest of the states lies in shells that aren't named, such as most elements' outer s, or in no orbital, as between the atoms. Most metals' empty p shells aren't projected on, so their neighbours' counts and shares take in part of that weight.", "The empty d shell of Cs isn't projected on, so the other atoms' shares take in part of that weight.", "These states are calculated without spin–orbit coupling, which would split Cs 5p and Rb 4p.", "The remaining notes are on the crystal's structure and ground state.", "The gap of a halide in r²SCAN+rVV10 is typically 25 to 35% too narrow, by our tests."], "structure": {"cell": {"a": 7.504, "b": 8.27, "c": 13.383, "beta": 128.11}, "sites": [["Cs", "2a", 0, 0, 0], ["Rb", "4e", 0.2759, 0.078, 0.7417], ["As", "2d", 0.5, 0, 0.5], ["Cl", "4e", 0.1452, 0.0737, 0.2867], ["Cl", "4e", 0.2728, 0.6584, 0.0456], ["Cl", "4e", 0.4512, 0.2486, 0.0885]], "relaxed_in": "r²SCAN+rVV10", "starting_structure": "a calculated one from the Alexandria database"}, "values": {"filled_shells": {"Cs 5p": {"electrons_per_atom": 6.0, "centre_eV": -6.93, "lower_mark_eV": -7.0, "upper_mark_eV": -6.6}, "Rb 4p": {"electrons_per_atom": 6.0, "centre_eV": -9.25, "lower_mark_eV": -9.4, "upper_mark_eV": -9.1}, "As 4s": {"electrons_per_atom": 2.0, "centre_eV": -8.85, "lower_mark_eV": -14.8, "upper_mark_eV": -0.1}, "As 4p": {"electrons_per_atom": 2.2, "centre_eV": null, "lower_mark_eV": null, "upper_mark_eV": -3.8}, "Cl 3p": {"electrons_per_atom": 5.6, "centre_eV": -1.73, "lower_mark_eV": -3.5, "upper_mark_eV": -0.9}}, "shares_within_0.3_eV_of_the_valence_band_top_percent": {"Cl 3p": 78, "As 4s": 19, "the rest": 3}, "shares_within_0.3_eV_of_the_conduction_band_bottom_percent": {"As 4p": 55, "Cl 3p": 28, "the rest": 17}, "shares_of_the_highest_filled_state_percent": {"Cl 3p": 78, "As 4s": 19, "the rest": 3}, "shares_of_the_lowest_empty_state_percent": {"As 4p": 52, "Cl 3p": 26, "the rest": 22}}, "ground_state": {"method": "r²SCAN+rVV10", "program": "our DFT code", "energy_above_hull_meV_per_atom": 65, "magnetic_order": "none"}, "notes_on_the_results": {"notes": ["Part of As 4p lies far down, among the s bands, which pull its lower mark down to −14.2 eV, and can pull its centre too, which comes out at −5.00 eV, so neither is given as a value.", "The highest energy at which Cs 5p holds most of the states is −6.82 eV, and the next band begins 2.80 eV above that. The highest energy at which Rb 4p holds most of the states is −9.02 eV, and the next band begins 2.00 eV above that."]}, "run_times": {"this_property": ["Our DFT code, r²SCAN+rVV10 single point with density of states (20 atoms, 36 k-points, 336-point k-mesh for the density of states): 31 s on 16 vCPUs (AMD EPYC)."]}}